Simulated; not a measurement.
{"formula": "Sc4MgGa5", "space_group": "P4/mmm", "property": "optical response and colour of a metal", "method": {"name": "r²SCAN", "program": "dft", "known_error": "In our tests on 21 metals, its reflectance near 633 nm missed the measured one by 4 percentage points in the median, but by 19 to 28 in copper, TiN and AuAl₂, and in an earlier test by 38 in VN."}, "notes": ["The spectrum is that of independent particles, without local fields or spin–orbit coupling. The free electrons' damping isn't calculated, but taken as 0.1 eV. The transitions between bands are smeared by 0.1 eV, and their lifetimes, which would smooth peaks and dips, are left out.", "A reflectance is a flat surface's at normal incidence, and the colour is that of its mirror reflection in daylight. They and ε are means over polarisations. The film is free-standing and has that mean ε, and the sunlight is AM1.5G. The sphere is far smaller than the wavelength, and a value for a range is a mean over photon energy.", "The lowest plasmon is taken as the first energy at which ε₁ rises through zero with an ε₂ under 2, or under 5 if that zero is sharp. The strongest peak of energy loss can lie far higher. Over 8 eV ε₁ often grazes zero, so the plasmon can be many eV wide, and another zero could have counted. Its energy hasn't been tested against measurement."], "values": {"unscreened_plasma_energy_of_free_electrons_eV": 3.98, "least_unscreened_plasma_energy_over_polarisations_eV": 3.09, "polarisation_of_plasmon_and_onset": "across c", "lowest_plasmon_eV": 14.19, "interband_onset_eV": null, "reflectance_percent": {"450 nm": 58, "550 nm": 58, "633 nm": 61, "650 nm": 61}, "permittivity_at_633_nm": {"ε1": -3.9, "ε2": 26}, "interband_ε2": {"0.5 eV": 49, "0.75 eV": 40, "1 eV": 36, "1.25 eV": 40, "1.5 eV": 35, "2 eV": 25, "3 eV": 16, "5 eV": 8.0}, "plasmonic_quality_−ε1/ε2_at_633_nm": 0.15, "colour_CIELAB": {"L*": 81, "a*": 2, "b*": 1, "C*": 2}, "sunlight_absorbed_by_an_opaque_piece_percent": 38, "daylight_through_a_10_nm_film_percent": 19, "width_of_hyperbolic_range_eV": 0.0, "absorption_of_a_small_sphere_in_water_um2_per_um3": {"400 to 700 nm": 13, "700 to 1350 nm": 4.0}, "mean_interband_ε2_from_800_to_2500_nm": 39}, "structure": {"cell": {"a": 3.339, "c": 16.697}, "sites": [["Sc", "2g", 0, 0, 0.1961], ["Sc", "2g", 0, 0, 0.3996], ["Mg", "1a", 0, 0, 0], ["Ga", "1d", 0.5, 0.5, 0.5], ["Ga", "2h", 0.5, 0.5, 0.0955], ["Ga", "2h", 0.5, 0.5, 0.2998]], "relaxed_in": "r²SCAN", "starting_structure": "a calculated one from the Alexandria database"}, "ground_state": {"method": "r²SCAN", "program": "dft", "energy_above_hull_meV_per_atom": 96, "magnetic_order": "none"}, "notes_on_the_results": {"notes": ["The free electrons' plasma energy is 3.98 eV (4.4 across c and 3.1 along c). The plasmon is given for light polarised across c, where the crystal conducts best. That polarisation's ε₁ first rises through zero at 0.67 eV, but with an ε₂ of 38 that is too damped to count as a plasmon. The lowest zero that is sharp, or has little loss, is the plasmon at 14.19 eV.", "For light polarised across c, the ε₂ of the transitions between bands is already over 1 at 0.3 eV, the lowest energy that is looked at, so no onset is given. A clear window, in which it stays under 1 just above the plasmon, is looked for only where the plasmon lies under 5 eV.", "The absorption of a small sphere of it in water has no strong, clear peak between 0.5 and 5 eV, but rises to 67 μm² per μm³ by 5 eV. The sphere's plasmon needs ε₁ near −3.5 and a small ε₂.", "From 0.68 eV to 1.01 eV, ε₁ is negative for one polarisation and positive for another, and that is the widest of several such stretches. But to count as hyperbolic it has to be larger in size than ε₂ in both, and no such range is 0.05 eV wide. Within that stretch it comes nearest at 0.91 eV, where ε is 8.7 + 38i across c and −8.6 + 38i along c."]}, "run_times": {"this_property": ["r²SCAN single point with independent-particle optics (10 atoms, 324 k-points, 162-point k-mesh for the optics, 138 bands, k·p interpolation between the k-points): 96 s on 4 vCPUs (AMD EPYC)."]}}